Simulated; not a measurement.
{"formula": "TmZn", "space_group": "Pm-3m", "property": "the thermal expansion, the Grüneisen parameter, and the volume and bulk modulus when warm", "method": {"name": "quasi-harmonic phonons, starting from the crystal as relaxed in r²SCAN", "program": "The DFT code; the learned potential PET-OMat", "settings": {"functional": "PBEsol", "axes": false}, "run_in": "PBEsol", "by_quantity": ["bulk modulus: PBEsol, Reuss's bound at 300 K, on the crystal relaxed again in that", "Grüneisen parameter, linear thermal expansion: PBEsol, quasi-harmonic to first order, at 300 K, on the crystal relaxed again in that", "heat capacity: PBEsol, quasi-harmonic to first order, at constant pressure, with the electrons' part, if any, at 300 K, on the crystal relaxed again in that", "mean linear thermal expansion: PBEsol, quasi-harmonic to first order, on the crystal relaxed again in that"], "in_general": "Phonons at a few wavevectors are calculated with the crystal pulled and pushed, after relaxing it in the chosen functional. Grüneisen's relation gives the expansion, at the volume of 0 K. Further anharmonicity and magnetic disorder are left out. For 50 simple crystals at 300 K, PBEsol and r²SCAN were typically 5–10% off measurement, and one time in ten a quarter off (Adachi, 2009; Corruccini and Gniewek, 1961; others). The DFT code gives the forces and stresses. Our own scripts take the compliance and the phonons by finite differences, and sum over the modes. Learned potentials, on structures that they relaxed, usually guide the choice of wavevectors and swelling.", "caveats": ["Learned potentials only chose its wavevectors and screened its stability.", "Here the full approximation takes each frequency as a straight line in the strain. In our test on seven cubic crystals, a fifth to a third of its rise over the first-order value came from that simplification.", "This first-order formula was chosen here over the full quasi-harmonic one because it matched measured expansions better, and this crystal may have been among those compared.", "Our PAW files hold the 4f electrons of Tm in the core, as those of a trivalent ion, so its 4f moments and levels are left out unless a method treats that shell by name."]}, "values": {"mean_linear_thermal_expansion_at_300_K_by_PBEsol_in_10⁻⁶/K": 11.7, "mean_linear_thermal_expansion_from_300_to_1000_K_by_PBEsol_in_10⁻⁶/K": 11.8, "mean_Grüneisen_parameter_at_300_K_by_PBEsol": 1.26, "thermal_pressure_coefficient_at_300_K_by_PBEsol_in_MPa/K": 2.52, "Reuss_bulk_modulus_at_300_K_by_PBEsol_in_GPa": "69.8 (and 72.4 at 0 K without vibrations)", "heat_capacity_at_constant_pressure_at_300_K_by_PBEsol_in_J/(K·mol_of_atoms)": 25.4, "volume_at_300_K_with_vibrations_by_PBEsol_in_Å³_per_atom": "20.93 (and 20.69 without them)", "mean_linear_thermal_expansion_at_300_K_in_the_full_quasi-harmonic_approximation_by_PBEsol_in_10⁻⁶/K": 12.4, "share_of_the_positive_part_of_the_expansion_at_300_K_that_modes_with_a_negative_Grüneisen_parameter_cancel_by_PBEsol_in_%": 0}, "structure": {"cell": {"a": 3.489}, "sites": [["Tm", "1a", 0, 0, 0], ["Zn", "1b", 0.5, 0.5, 0.5]], "relaxed_in": "r²SCAN", "starting_structure": "a measured one from the Crystallography Open Database"}, "notes_on_the_results": {"notes": ["Thermal expansion, quasi-harmonic to first order, in the DFT code with PBEsol, after relaxing the crystal again in that method, to 20.69 Å³ per atom. The phonons are frozen waves at 4 special wavevectors, in supercells of up to 16 atoms, with the crystal pulled and pushed by up to 0.8%. As a check, a set that samples the zone more coarsely (4 special wavevectors, in supercells of up to 12 atoms) gives a mean coefficient of 11.4 × 10⁻⁶/K and a mean Grüneisen parameter of 1.23. Both sets were chosen by the learned potential PET-OMat, which gives 14.3 × 10⁻⁶/K for the mean coefficient, on a structure that the potential relaxed and DFT didn't.", "At 300 K the mean linear coefficient is 11.7 × 10⁻⁶/K. The mean coefficient is 9.6 at 100 K, 11.4 at 200 K, 11.8 at 400 K, 11.8 at 500 K, 11.8 at 700 K, 11.8 at 1000 K and 11.7 at 1300 K, and averages 11.8 from 300 to 1000 K. The modes and the stiffness are kept as at 0 K, so a real crystal's coefficient usually rises further when hot.", "At 300 K the coefficient is the mean Grüneisen parameter, 1.26, times the heat capacity, 2.01 J/(K cm³), over three times the bulk modulus, 71.7 GPa by Reuss's bound, all at the volume that zero-point motion gives at 0 K. The first two multiply to the thermal pressure coefficient, by which the pressure rises at fixed volume: 2.52 MPa/K. The full quasi-harmonic approximation, which lets the crystal soften as it swells, gives 12.4 × 10⁻⁶/K, which is no surer. Here the full approximation takes each frequency as a straight line in the strain. In our test on seven cubic crystals, a fifth to a third of its rise over the first-order value came from that simplification.", "The lowest third of the modes, at 62 cm⁻¹ on average and with 73% of their kinetic energy on Tm, have a Grüneisen parameter of 0.69, and add 2.1 × 10⁻⁶/K to the mean coefficient. For the middle third (108 cm⁻¹, 54% on Zn) those are 1.45 and 4.4, and for the highest (135 cm⁻¹, 69% on Zn) 1.77 and 5.3. In the coarser set of wavevectors the parameters differ from these by up to 0.11, and the frequencies by up to 3%. The electrons add −0.1 × 10⁻⁶/K to the mean coefficient. Modes with a negative Grüneisen parameter cancel under 1% of what the rest adds. In the coarser set that share is 2%.", "Zero-point motion changes the static crystal's volume by +0.30%, and warming to 300 K by a further +0.82%, which makes 20.93 Å³ per atom. That takes the bulk modulus from the static crystal's 72.4 GPa to 69.8. The heat capacity at 300 K is 25.1 J/(K·mol of atoms) at constant volume, and 25.4 at constant pressure. Of each, 0.6 is the electrons'.", "The calculated modes' frequencies follow, in cm⁻¹ at the volume of 0 K, with each one's Grüneisen parameter under an even pressure in brackets. At q = (1/8, 1/8, 1/8), which stands for 12.5% of the zone: 2 × 39 (0.81), 70 (1.57), 130 (1.64), 2 × 138 (1.82). At q = (3/8, 1/8, 1/8), which stands for 37.5% of the zone: 57 (0.64), 78 (1.37), 95 (1.28), 120 (1.61), 129 (1.69), 137 (1.75). At q = (3/8, 3/8, 1/8), which stands for 37.5% of the zone: 59 (0.43), 60 (−0.07), 84 (1.14), 126 (1.66), 133 (1.83), 143 (1.81). At q = (3/8, 3/8, 3/8), which stands for 12.5% of the zone: 81 (0.78), 2 × 98 (1.32), 2 × 126 (1.75), 133 (1.78). Here q is in the reciprocal axes of the conventional cell.", "In DFT the crystal is stable at the wavevectors that were calculated, near the volume that zero-point motion gives it, and hasn't been tested elsewhere. The electrons are smeared by 0.25 eV, which can hide an instability that comes from states near the Fermi level. The crystal is stable throughout the zone in the learned potential PET-OMat, on a structure that the potential relaxed and DFT didn't. Left out are defects, melting and other changes of phase, and any anharmonicity beyond the modes' shift with strain. Tm keeps one valence at every temperature here, though in some real metals that changes, and the volume with it."]}, "run_times": {"this_calculation": ["PBEsol single point, 27 runs: from 2 s (2 atoms, 256 k-points) to 96 s (16 atoms, 84 k-points) on 4 vCPUs (Intel Xeon), summing to 25 min.", "PBEsol relaxation, 2 runs (2 atoms): 14 s (2,000 k-points, 7 steps) and 17 s (5,324 k-points, 4 steps) on 4 vCPUs (Intel Xeon).", "The learned potential PET-OMat, relaxation, and quasi-harmonic phonons in supercells (2-atom unit cell): 19 s on 4 vCPUs (Intel Xeon).", "Together these used 1.7 vCPU-hours."]}}